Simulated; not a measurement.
{"formula": "SrNiAl4Si2", "space_group": "P4/mmm", "property": "electric field gradients and quadrupole couplings", "method": {"name": "r²SCAN", "program": "dft", "known_error": "In our tests on 74 crystals, 83 quadrupole couplings of various elements lay typically 10% from the measured ones, and within 25% four times in five, though small ones can be far off."}, "notes": ["The gradients are for atoms at rest. Vzz is the tensor's principal value of largest size. A coupling is the size of eQVzz/h, for the isotope's tabulated quadrupole moment Q (Stone, IAEA, INDC(NDS)-0833, 2021)."], "caution": "Some of these results are doubtful; see the notes after them.", "values": {"sites": {"Sr": {"Vzz_1e21_V_per_m2": 2.95, "asymmetry": 0.0, "isotope": "87Sr", "quadrupole_coupling_size_MHz": 21.7, "highest_NQR_line_MHz": 3.62}, "Ni": {"Vzz_1e21_V_per_m2": null}, "Al": {"Vzz_1e21_V_per_m2": 2.54, "asymmetry": 0.67, "Vzz_axis": "at right angles to c", "isotope": "27Al", "quadrupole_coupling_size_MHz": 9.0, "highest_NQR_line_MHz": 2.51}, "Si": {"Vzz_1e21_V_per_m2": 2.26, "asymmetry": 0.0}}}, "structure": {"cell": {"a": 4.17, "c": 8.121}, "sites": [["Sr", "1a", 0, 0, 0], ["Ni", "1b", 0, 0, 0.5], ["Al", "4i", 0, 0.5, 0.3387], ["Si", "2h", 0.5, 0.5, 0.1474]], "relaxed_in": "r²SCAN", "starting_structure": "a calculated one, made by putting other elements into a structure from the Materials Project or the Crystallography Open Database and relaxing it with the learned potential PET-OMat"}, "ground_state": {"method": "r²SCAN", "program": "dft", "energy_above_hull_meV_per_atom": 6, "magnetic_order": "none"}, "notes_on_the_results": {"notes": ["In 10²¹ V/m², Vzz comes out as +0.03 (asymmetry 0.00) at Ni. That isn't given as a value, since it changes much with the k-points.", "By Löwdin's projections, Al's p orbital along the axis of Vzz holds 0.58 electrons, and the two across it 0.77 each on average. These counts move charge from anions to cations, so they compare only between sites with like neighbours, and to about 0.03 electron. In our tests an imbalance of under 0.2 electron followed the gradient poorly.", "At Sr and Si, a coarser mesh of k-points may change the gradient by up to a quarter, or by 0.04 × 10²¹ V/m² where it is small."]}, "run_times": {"this_property": ["r²SCAN single point with electric field gradients (8 atoms, 2,744 k-points): 9 s on 16 vCPUs (AMD EPYC).", "r²SCAN single point with electric field gradients (8 atoms, 1,280 k-points): 17 s on 4 vCPUs (AMD EPYC).", "r²SCAN single point (8 atoms, 576 k-points): 14 s on 4 vCPUs (AMD EPYC).", "Together these used 4.5 vCPU-minutes."]}}